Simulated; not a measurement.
{"title": "A matched pair for the selective deposition of HfO₂: Hf(NMe₂)₄, with no inhibitor, on TaN(100) and on HfO₂", "precursor": "Hf(NMe₂)₄ [tetrakis(dimethylamido)hafnium]", "series": ["Selective deposition: Hf(NMe₂)₄ [tetrakis(dimethylamido)hafnium], with no inhibitor, on two surfaces. The first is each member in turn, and the second is amorphous HfO₂ with 6.7 OH per nm²"], "method": "Plane-wave PAW DFT, on periodic slabs. Learned potentials quenched any glass and proposed the poses and paths, and r²SCAN+rVV10 refined the lowest, so it gives the structures, bond lengths and charges. The other functionals' energies are single points on those structures, with hybrids only where the slab has a gap. A lower pose or path may exist, and only a few sorts of first reaction were searched.", "known_errors": "Such calculations failed our test of whether they predict a measured selectivity. A kinetic rule, which we fixed beforehand, turned their energies into a call of growth on one surface, on the other, or with no selectivity. It was right for 22 of 50 published cases (44%), where always saying “no selectivity” is right for 25. Of the 25 selective cases it got 6 and had 3 backwards, and it called 9 of the other 25 selective. Where all the functionals agreed it was right for 19 of 38. On 24 further cases it got 11, as does that same guess. This tests the slabs, the energies and that rule together, and says nothing of any one energy's accuracy. The simpler comparisons of rates that are given here weren't tested themselves, and neither they nor the methods' agreement should be read as a forecast of whether or where a film grows. Each surface is one small, ideal patch, which is taken to stay as it is. A rate is that of the most reactive site that was found, however scarce, so a face with few such sites can seem as reactive as one with many. Steps, grain boundaries, dirt, later reactions, the precursor's decomposition in the gas and the growth of nuclei are left out, so a ratio of first steps' rates isn't a film's selectivity. This method's transition states missed our check against measurements: r²SCAN+rVV10 put 18 of 19, mostly of small molecules on silicon and metals, lower against the gas than experiments do, and was off by 0.38 eV on average (76% of their mean size, or 3.7 decades in a rate at 250 °C), and rev-vdW-DF2 by 0.30 eV (59%). A second check judged r²SCAN+rVV10's mean errors by pass marks that we fixed beforehand. Its measurements are mostly of small molecules, and its desorptions mostly of weakly bound ones, near 200 K. The 55 free-energy barriers to desorption from metals were 22% off, mostly too high, which passes, but is no better than guessing one value for all (rev-vdW-DF2 was 30% off, mostly too low, and misses). Without Au and Ag r²SCAN+rVV10's error is 32%, which would miss. The 31 on bare oxides and graphite were 18% off, which passes (rev-vdW-DF2 was 29% off, and misses). The 20 prefactors of desorption were 1.5 decades off, mostly too high, which only just passes, but is no better than guessing one value for all. The 16 free-energy barriers to a first reaction on metals were 26% off, mostly too low, which misses (rev-vdW-DF2 was 26% off, mostly too low, and misses). The 14 free-energy barriers to a layer's decomposition on metals were 51% off, mostly too high, which misses, and is no better than guessing one value for all (rev-vdW-DF2 was 50% off, and misses). The worst was four times too high, in a perfect layer that left its fragments no free site, and 3 more layers gave no value. The 10 chances that a precursor reacts at a collision were 4.2 decades off, too high in 8, which misses, and is no better than guessing one value for all (rev-vdW-DF2 was 4.0 decades off, too high in 8, and misses). About half of those references are our estimates from the dose that saturates a face, whereas the calculation is for its best site. The 12 chances that H₂ or CH₄ reacts at a collision with a metal were 1.6 decades off, too high in 12, which passes (rev-vdW-DF2 was 1.0 decades off, too high in 10, and passes). The 43 full layers' densities were 27% off, which misses. On metals the outcome was right for 42 of 43 molecules that react on heating, and 18 of 27 that leave whole, which misses. Another 5 of its slowest cases hadn't ended. No rate was checked for a precursor of Mo, Ru or Hf, on a native oxide, or for any precursor on a layer. The TaN(100) slab isn't in its lowest form. The values here count from the slab as it was prepared, unless they say otherwise. We didn't test whether a state has taken a lower form. Our TaN(100) has only three planes, which may be too few. ", "definitions": "Energies are electronic ones, in eV, with no zero-point term. A binding energy, a top and a reaction energy count from the surface and the molecule apart, and are negative where they lie lower. A reaction's top is its highest saddle, or what stands in for one, and its products may lie higher still. Its barrier is that top above the whole molecule's bound state, as it's given. No barrier was searched between that state and the gas or a path's start, so the desorption barrier is taken as the binding's size. A reaction's values are those of the site where its path was followed, and its product may lie lower at another. A table of the fastest reaction's rates takes each method's own fastest at each temperature. A star marks what is bound to the surface, and ·H a molecule or ligand that has taken up a hydrogen.", "rates": {"about": "Rates are by transition-state theory, from each named method's energies on r²SCAN+rVV10's structures, with a value for each temperature. The spread is the range of the methods' logarithms. rev-vdW-DF2 and optB88-vdW are close kin, so their agreement shows little. Gases are ideal, with their translation, rigid rotation, symmetry number and spin. Calculated vibrations are r²SCAN+rVV10's harmonic ones, of the whole molecule and of the surface's light atoms that it engages. A small imaginary one counts as real, and any under 50 cm⁻¹ is raised to that. Estimated vibrations come from a rule of ours, which turns a gas's rigid motions into soft vibrations and is fitted to calculated ones, so their prefactors are only typical ones. On 919 calculated states, most of them outside that fit, it misses the free energy's thermal part by 12% on average (about 13-fold in a rate at 280 °C), and by far more with bulky ligands, so it's shifted to match a like calculated state where there is one. Every site is taken to cover 0.2 nm², to match the calculated one, to ignore its neighbours and to trap each molecule that strikes it while it's empty. Desorption follows from that by detailed balance. “At once” marks a constant over kT/h, about 10¹³ s⁻¹, where this theory fails and no spread is given. A reaction's rate is how fast an unreacted site is converted for good, if that were its only reaction. A product can fall back until its by-product leaves, or until a further step uses it up, which is assumed to take a second. Only the time that a site spends unreacted is counted, so a rate can exceed that step's. An H atom that splits off an arriving molecule on a metal is assumed not to return. The rate includes the wait for a molecule, so it can't exceed the collisions, and methods that all reach that limit may still differ on the barrier. Tunnelling, other conformers and a weakly bound molecule's free gliding are left out, so the spread isn't the whole error. These are single steps on an ideal face, and not rates of growth.", "celsius": [150, 250, 350], "pressures_Pa": {"precursor": 10}}, "surfaces": {"TaN(100)": {"is": "bare cubic TaN(100), distorted", "note": "Real cubic TaN has vacancies. This perfect, thin slab distorts, which lifts one top N in four and lowers the energy by about 0.17 eV for each top Ta. That pattern is this cell's, not a measured one, and an adsorbate can change it.", "work_function_eV": {"r²SCAN+rVV10": 3.34}}, "HfO₂": {"is": "amorphous HfO₂ with 6.7 OH per nm²", "note": "This is one patch of 1.2 nm² of one glass, whose sites differ from each other and from other patches'.", "slab's_band_edges_from_the_vacuum_eV": {"r²SCAN+rVV10": {"highest_filled": -5.69, "lowest_empty": -1.4}, "HSE06-D3(BJ)": {"highest_filled": -6.39, "lowest_empty": -1.07}}}}, "precursor_on_the_clean_surfaces": {"TaN(100)": {"cell": "1.54 nm², 96 atoms before the gas, 3×3 k-points and 510 eV", "doubts": ["Some of these results are doubtful; see the notes after them."], "whole_molecule": {"held_by": "1 bond between its Hf and the face's N and 3 bonds between its N and the face's Ta", "shortest_distances_Å": {"its Hf to the face's N": 2.03, "its N to the face's Ta": 2.22}, "its_most_stretched_bond": "Hf–N, by 14%", "bader_charge_of_the_bound_molecule_e": -0.27, "binding_energy_eV": {"r²SCAN+rVV10": -4.35, "rev-vdW-DF2": -3.4, "optB88-vdW": -3.75, "spread": "0.95 eV (22%)"}, "vibrations": "calculated", "desorption": {"log10_rate_constant_per_second": {"r²SCAN+rVV10": [-26.6, -16.9, -10.4], "rev-vdW-DF2": [-15.3, -7.8, -2.7], "optB88-vdW": [-19.4, -11.1, -5.5], "spread": [11.3, 9.1, 7.7]}}}, "fastest_reaction_by_r²SCAN+rVV10_at_250_C": {"equation": "Hf(NMe₂)₄ → C₈H₂₃HfN₄* + H*, by C–H scission, on the face's metal atoms", "doubts": ["Its top is the highest structure on the lowest way through all that DFT's search calculated, and may be no true saddle.", "Some of these results are doubtful; see the notes after them."], "sort": "scission of one of its C–H bonds on the face's metal atoms", "lengths_at_its_top_Å": {"C–H, parting": 1.41}, "bader_charge_of_the_gas's_atoms_at_its_end_e": -1.15, "barrier_eV": {"r²SCAN+rVV10": 0.57, "rev-vdW-DF2": 0.42, "optB88-vdW": 0.54, "spread": "0.15 eV (26%)"}, "reaction_energy_eV": {"r²SCAN+rVV10": -4.74, "rev-vdW-DF2": -3.88, "optB88-vdW": -4.1, "spread": "0.86 eV (18%)"}, "vibrations": "calculated", "notes_on_the_results": {"doubts": ["An approximate top stands in for its transition state, so its rate is rough. By r²SCAN+rVV10 at 250 °C its H could return within a second, so its rate holds only if that H is carried off.", "Its reaction energy is that of a lower form of the product, to which no way was calculated."]}}, "log10_rate_of_the_fastest_reaction_per_site_per_second": {"r²SCAN+rVV10": [4.1, 4.1, 4.0], "rev-vdW-DF2": [4.1, 4.1, 4.0], "optB88-vdW": [4.1, 4.1, 4.0], "spread": [0.0, 0.0, 0.0]}, "other_reactions": [{"equation": "Hf(NMe₂)₄ → Hf(NMe₂)₃* + NMe₂*", "r²SCAN+rVV10": {"reaction_energy_eV": -4.38}, "notes_on_the_results": {"doubts": ["At 250 °C its product mostly falls back."]}}, {"equation": "Hf(NMe₂)₄ → C₈H₂₃HfN₄* + H*, by C–H scission, with the H going to the face's N", "no_result": "DFT followed it, but its top, its product or its rate was unsound, so its values are left out. As calculated it wasn't clearly faster than those that are given, though it might be."}], "notes_on_the_results": {"doubts": ["The face has rearranged under the bound molecule, in that 2 of its Ta–N bonds parted. The binding includes that, and no barrier to it was searched for.", "The single point of the bound molecule has a force of 0.12 eV/Å, where the run that made its structure had 0.02. That run had no spin, and the single point has moments."]}}, "HfO₂": {"cell": "1.19 nm², 105 atoms before the gas, 1×1 k-points and 540 eV", "doubts": ["Some of these results are doubtful; see the notes after them."], "whole_molecule": {"held_by": "1 bond between its Hf and the face's O, 1 bond between its N and the face's Hf and 1 hydrogen bond between its N and the face's H", "shortest_distances_Å": {"its Hf to the face's O": 2.13, "its N to the face's Hf": 2.33, "its N to the face's H": 1.88}, "its_most_stretched_bond": "Hf–N, by 11%", "bader_charge_of_the_bound_molecule_e": 0.07, "binding_energy_eV": {"r²SCAN+rVV10": -2.19, "rev-vdW-DF2": -1.83, "optB88-vdW": -2.14, "HSE06-D3(BJ)": -2.18, "ωB97M-V": -2.24, "spread": "0.41 eV (19%)"}, "vibrations": "calculated", "desorption": {"log10_rate_constant_per_second": {"r²SCAN+rVV10": [-2.5, 2.2, 5.5], "rev-vdW-DF2": [1.7, 5.7, 8.3], "optB88-vdW": [-1.9, 2.7, 5.9], "HSE06-D3(BJ)": [-2.4, 2.3, 5.5], "ωB97M-V": [-3.2, 1.7, 5.0], "spread": [4.9, 4.0, 3.3]}}}, "fastest_reaction_by_r²SCAN+rVV10_at_250_C": {"equation": "O–H* + Hf(NMe₂)₄ → O–Hf(NMe₂)₃* + HNMe₂", "doubts": ["Some of these results are doubtful; see the notes after them."], "sort": "exchange of its NMe₂ with the face's O–H", "lengths_at_its_top_Å": {"O–H, parting": 1.1, "H–N, forming": 1.5, "Hf–O, forming": 2.56}, "barrier_eV": {"r²SCAN+rVV10": 0.13, "rev-vdW-DF2": 0.16, "optB88-vdW": 0.12, "HSE06-D3(BJ)": 0.13, "ωB97M-V": 0.11, "spread": "0.05 eV (38%)"}, "desorption_barrier_of_the_by_product_eV": {"r²SCAN+rVV10": 1.08, "rev-vdW-DF2": 0.94, "optB88-vdW": 1.08, "HSE06-D3(BJ)": 0.92, "ωB97M-V": 1.17, "spread": "0.25 eV (23%)"}, "vibrations": "calculated and estimated", "notes_on_the_results": {"doubts": ["Another proposed path, which might be lower, came to nothing in DFT."]}}, "log10_rate_of_the_fastest_reaction_per_site_per_second": {"r²SCAN+rVV10": [4.1, 4.1, 4.0], "rev-vdW-DF2": [4.1, 4.1, 3.9], "optB88-vdW": [4.1, 4.1, 4.0], "HSE06-D3(BJ)": [4.1, 4.1, 4.0], "ωB97M-V": [4.1, 4.1, 4.0], "spread": [0.0, 0.0, 0.1]}, "other_reactions": [{"equation": "Hf(NMe₂)₄ → HfC₈H₂₄N₄(H)*, with what it took from the face in brackets", "no_result": "DFT followed it, but its top, its product or its rate was unsound, so its values are left out. As calculated it wasn't clearly faster than those that are given, though it might be."}, {"equation": "Hf(NMe₂)₄ → Hf(NMe₂)₃* + NMe₂*", "no_result": "DFT followed it, but its top, its product or its rate was unsound, so its values are left out. As calculated it wasn't clearly faster than those that are given, though it might be."}], "notes_on_the_results": {"doubts": ["The face has rearranged under the bound molecule, in that 1 of its Hf–O bonds parted. The binding includes that, and no barrier to it was searched for."]}}}, "comparison": {"about": "These are calculated steps on ideal slabs, and no forecast of whether or where a film grows, even where the methods agree. A rule that we built on such steps called 22 of 50 published cases of selective deposition rightly (44%), where always saying “no selectivity” gets 25. What follows comes from the same states as the rates above. The precursor's uptake is how often an empty site gains it for at least a second. Where the bound molecule stays that long, every collision is assumed to count, less any that a calculated saddle before that state turns back. Otherwise it's the collisions times the chance of its likeliest reaction that leaves its central atom there. It has a range where a product can fall back or carry that atom off, or where the whole molecule, if it ignored its neighbours, would fill most sites but leaves within a second, as the further step that uses that state up takes a second or no time. Where r²SCAN+rVV10 has a by-product leave within that second, its calculated exit is the further step, and gives no range.", "log10_of_the_precursor's_uptake_on_TaN(100)_over_that_on_HfO₂": {"r²SCAN+rVV10": [0.0, 0.0, 0.0], "rev-vdW-DF2": [0.0, 0.0, 0.2], "optB88-vdW": [0.0, 0.0, 0.0], "spread": [0.0, 0.0, 0.2]}, "at_250_C": "By r²SCAN+rVV10, on TaN(100) the precursor binds by 4.3 eV and stays, and is assumed to be taken up at every collision, which is an upper limit, as any barrier on its way in is left out. On TaN(100) the face has to rearrange to reach its bound state. On HfO₂ the precursor is taken up by reacting (O–H* + Hf(NMe₂)₄ → O–Hf(NMe₂)₃* + HNMe₂), at about 10^4 s⁻¹. Its calculated uptake is within tenfold on the two by all 3 methods. It's over 1 s⁻¹ on both by all 3 methods."}, "run_times": {"about": "Measured hours of all the calculations that this pair draws on, most of which other records share. A card is a GPU.", "programs": ["dft", "dft", "PET-MAD-S 1.6.0", "dft-python", "simple-dftd3 1.7"], "r²SCAN+rVV10": {"core_hours": 2908.15}, "rev-vdW-DF2": {"core_hours": 114.66}, "optB88-vdW": {"core_hours": 90.9}, "HSE06-D3(BJ)": {"core_hours": 3.02, "card_hours": 0.06}, "ωB97M-V": {"core_hours": 8.68, "card_hours": 0.14}, "searches, and other runs": {"core_hours": 409.73, "card_hours": 0.11}}}